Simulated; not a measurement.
{"formula": "Ga2AsP", "space_group": "P-4m2", "property": "point defect", "of": {"defect": "Si on Ga's site"}, "method": {"name": "HSE06 supercell at one k-point, with the atoms held where r²SCAN left them after a search in PBEsol, and corrected for its size", "program": "VASP 6.6.1, with our DFT code for the band gap and the permittivities, and pydefect 0.10.1 for the correction", "known_error": "Twenty donors' levels were 0.13 eV from measured ones on average, but the eight deeper than 0.1 eV were 0.3 off and the worst 1.2."}, "notes": ["Charges from +1 to −1 were calculated, in a supercell of 48 atoms whose images lie 10.4 Å apart. There, at one mean-value k-point, away from Γ, VASP relaxed ten defect structures with PBEsol, and then, with r²SCAN, the best at each charge that the defect held. A relaxation stops, often at its first step in the second functional, once it is predicted to gain under 4 meV more in the first or 8 meV in the second, and that gain is counted. One that runs out of steps may have up to 50 meV left. The size correction (after Kumagai and Oba) uses a static permittivity of 12.3.", "A DX centre isn't ruled out, since the search has missed that deep state of charge −1 in other such donors. Only the nearest neighbours are listed, so longer bonds may be left out.", "A shallow level's depth isn't the hybrid's own, since the model takes its mass and permittivity from the study in r²SCAN.", "The remaining notes are on the crystal's structure and ground state.", "The gap in r²SCAN is typically 20 to 30% too narrow, by our tests."], "caution": "Some of these results are doubtful; see the notes after them.", "values": {"host_band_gap_eV": 1.89, "stable_charges": [1, 0], "transition_levels": [{"charges": "+1/0", "above_valence_band_eV": 1.86, "below_conduction_band_eV": 0.03, "kind": "shallow donor"}]}, "structure": {"cell": {"a": 3.929, "c": 5.559}, "sites": [["Ga", "2g", 0, 0.5, 0.2585], ["As", "1a", 0, 0, 0], ["P", "1c", 0.5, 0.5, 0.5]], "relaxed_in": "r²SCAN", "starting_structure": "an ordered model of a disordered alloy, made by putting other elements into a structure from the Materials Project or the Crystallography Open Database and relaxing it with the learned potential PET-OMat"}, "ground_state": {"method": "r²SCAN", "program": "our DFT code", "energy_above_hull_meV_per_atom": 8, "magnetic_order": "none"}, "notes_on_the_results": {"notes": ["VASP then ran HSE06 on three of the defect's structures and on the perfect cell, with the atoms held. Those are the states that were stable in r²SCAN or might become so, and the hybrid hasn't tested any other charge. The valence-band top is the perfect cell's highest level, moved by r²SCAN's step from its k-point to the true top, and the gap of 1.9 eV is HSE06's by our DFT code.", "As the Fermi level rises through the gap, the defect's charge goes from +1 to 0. (+1/0) is shallow: no deeper state of its electron was found, and a hydrogen-like model with a calculated band mass of 0.36 free-electron masses binds it by roughly 0.032 eV. No negative state was found to be stable in the gap (though the crossing (+1/−1) lies only 0.18 eV inside the conduction band).", "Counting from the valence-band top, the study from r²SCAN's energies, in the same gap, has (+1/0) shallow, about 0.032 eV from the conduction-band bottom by a hydrogen-like model.", "At a charge of +1, it has 2 P at 2.29 Å and 2 As at 2.38 Å, where Ga had 2 P at 2.38 Å and 2 As at 2.43 Å.", "In HSE06 some of the charge is in a band at a charge of 0, so that state is left out.", "These further numbers aren't settled. A state at a charge of 0 isn't counted, since some of the charge is in a band. If it is counted, then by HSE06's own states, at +1, 0 and −1, (+1/0) lies 0.08 eV below the conduction-band bottom. The energy of so spread an electron depends on the cell. At its one k-point, the perfect crystal's lowest empty level lies 0.32 eV above the conduction-band bottom, and the electron gains up to 0.13 eV by exchange with itself.", "Another form of this crystal is 4 meV per atom lower, so this one may be unstable to a distortion that this supercell can't hold."]}, "run_times": {"this_property": ["Our DFT code, r²SCAN single point (4 atoms, 96 k-points): 5 s on 4 vCPUs (AMD EPYC).", "Our DFT code, HSE06 single point with band energies (4 atoms, 108 k-points, bands at 1 k-point): 13 s on 16 vCPUs (AMD EPYC).", "Our DFT code, r²SCAN single point with band energies (4 atoms, 216 k-points, bands at 4 k-points): 7 s on 4 vCPUs (AMD EPYC).", "Our DFT code, r²SCAN DFPT Γ-point phonons, permittivity and Born charges with their ground state (4 atoms, 245 k-points, 1,183-point k-mesh for the density and further k-points of its own for the field's response): 41 s on 4 vCPUs (AMD EPYC).", "pydefect, finite-size charge corrections, 11 runs: 2 s each on 4 vCPUs (AMD EPYC), summing to 22 s.", "Its runs, timed or not, include those on the perfect crystal, and the semilocal search for the defect's structures."]}}